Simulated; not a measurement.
{"formula": "ZrS2", "space_group": "P6_3mc", "property": "dielectric response", "method": {"name": "r²SCAN perturbation theory for the field, and r²SCAN+rVV10 finite displacements for the vibrations, at 0 K", "program": "dft", "known_error": "In our tests against measurements, in r²SCAN, electronic permittivities over 5, in transition metals' compounds, were typically 16% too high (12 crystals), and static ones from 20 to 40 were 16% off (20, mostly measured at room temperature)."}, "notes": ["In our tests on crystals that have gaps under 1.5 eV and no Pb or Bi, the electronic permittivity was up to 40% off.", "The indices and the reflectance, at normal incidence, hold well below the gap and above the vibrations, and the polarisability is by Clausius and Mossotti's relation. A single permittivity is a mean over directions, and the single index and the reflectance follow from the mean electronic permittivity. The principal indices are listed lowest first, and the birefringence is their spread.", "Tensors have x along a and y in the plane of a and b, and a Born tensor is that of the atom at its site's listed position, with a row for each direction of the field. An element's sites are numbered in the structure's order.", "The listed frequencies are harmonic, at Γ and transverse, with each degenerate set given once. Stability away from Γ wasn't calculated.", "The static permittivity is for a cell that keeps its shape, so it leaves out any part from a piezoelectric strain.", "The remaining notes are on the crystal's structure and ground state.", "The gap in r²SCAN+rVV10 is typically 20 to 30% too narrow, by our tests."], "values": {"static_permittivity": 29.9, "electronic_permittivity": 7.86, "ionic_permittivity": 22.1, "refractive_index": 2.8, "principal_refractive_indices": [2.178, 3.07, 3.07], "birefringence": 0.892, "reflectance_below_the_gap": 0.225, "electronic_polarisability_Å3_per_formula_unit": 11.5, "static_permittivity_tensor": [[42.2, 0, 0], [0, 42.2, 0], [0, 0, 5.4]], "electronic_permittivity_tensor": [[9.42, 0, 0], [0, 9.42, 0], [0, 0, 4.75]], "born_charges_e": [{"site": "Zr", "mean": 5.15, "tensor": [[6.76, 0, 0], [0, 6.76, 0], [0, 0, 1.93]]}, {"site": "S1", "mean": -2.59, "tensor": [[-3.38, 0, 0], [0, -3.38, 0], [0, 0, -1.0]]}, {"site": "S2", "mean": -2.56, "tensor": [[-3.38, 0, 0], [0, -3.38, 0], [0, 0, -0.93]]}], "infrared_active_frequencies_cm-1": [162, 255, 322, 328], "permittivity_that_each_adds": [21.9, 0.0, 0.01, 0.21], "other_optical_frequencies_cm-1": [24, 56, 164, 253, 315, 352], "highest_polar_longitudinal_frequency_cm-1": 349}, "measured": ["Measured on ZrS2 (P-3m1): electronic permittivity 9.23 (in the basal plane, infrared reflectivity).", "Measured on ZrS2 (CdI2 type, P-3m1): electronic permittivity 9.23 (in the basal plane, 298 K, infrared reflectance).", "Measured on ZrS2 (1T trigonal (phase I), P-3m1): highest zone-centre phonon 332.7 cm⁻¹ (powder, Raman scattering).", "Measured on ZrS2 (P-3m1): highest zone-centre phonon 335 cm⁻¹ (Raman at room temperature).", "Measured on ZrS2 (P-3m1): refractive index 1.74 (at 589 nm, least principal value).", "Measured on ZrS2 (P-3m1): refractive index 3.14 (at 589 nm, middle principal value).", "Measured on ZrS2 (P-3m1): refractive index 3.14 (in the basal plane).", "Measured on ZrS2 (CdI2 type, P-3m1): static permittivity 34.5 (in the basal plane, 298 K, from oscillator fit to reflectance, infrared reflectance).", "Measured on ZrS2 (CdI2 type, P-3m1): static permittivity 34.5 (in the basal plane, 298 K, infrared reflectance)."], "structure": {"cell": {"a": 3.677, "c": 11.854}, "sites": [["Zr", "2b", "1/3", "2/3", 0], ["S", "2a", 0, 0, 0.1216], ["S", "2b", "1/3", "2/3", 0.3785]], "relaxed_in": "r²SCAN+rVV10", "starting_structure": "a calculated one from the Open Quantum Materials Database"}, "ground_state": {"method": "r²SCAN+rVV10", "program": "dft", "energy_above_hull_meV_per_atom": 0, "magnetic_order": "none"}, "notes_on_the_results": {"notes": ["Of the 22.1 that the ions add to the mean permittivity, 21.9 comes from the vibration at 162 cm⁻¹ (kinetic energy 59% S and 41% Zr). The polar vibrations' mean frequency, weighted by what each adds and taken over inverse squares, is 163 cm⁻¹.", "The lowest optical vibration's kinetic energy is 62% Zr and 38% S, and the highest one's 61% S and 39% Zr."]}, "run_times": {"this_property": ["r²SCAN+rVV10 finite-difference Γ-point phonons with their ground state (6 atoms, 192 k-points): 16 s on 16 vCPUs (AMD EPYC).", "r²SCAN DFPT permittivity and Born charges with their ground state (6 atoms, 192 k-points, 576-point k-mesh for the density and further k-points of its own for the field's response): 50 s on 4 vCPUs (AMD EPYC).", "Together these used 7.6 vCPU-minutes."]}}